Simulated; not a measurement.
{"formula": "Rb3Ru2O6", "space_group": "R3", "property": "refractive index and optical absorption", "method": {"name": "r²SCAN by independent particles, moved to HSE06's gap, without excitons, local fields, phonons or spin–orbit coupling", "program": "dft", "known_error": "We have no test on magnets, and in our tests on 54 other crystals with direct gaps over 1.2 eV, it missed the refractive index measured below the gap by 3% on average."}, "notes": ["The onsets share the error of HSE06's gap. In our one test on a magnet of a 4d or 5d metal HSE06's gap was about 2 eV wider than the measured one, and in 44 magnetic insulators of 3d metals it missed by 0.7 eV on average.", "The remaining notes are on the crystal's structure and ground state.", "r²SCAN can choose the wrong magnetic order, or give one to a crystal that really has none."], "caution": "Some of these results are doubtful; see the notes after them.", "structure": {"cell": {"a": 11.309, "c": 10.368}, "sites": [["Rb", "9b", 0.0247, 0.3964, 0], ["Rb", "9b", 0.0647, 0.7039, 0.6761], ["Ru", "3a", 0, 0, 0.1721], ["Ru", "3a", 0, 0, 0.4106], ["Ru", "3a", 0, 0, 0.6715], ["Ru", "3a", 0, 0, 0.9095], ["O", "9b", 0.021, 0.1381, 0.0416], ["O", "9b", 0.0321, 0.1404, 0.5408], ["O", "9b", 0.1481, 0.1246, 0.2853], ["O", "9b", 0.1521, 0.1136, 0.7957]], "relaxed_in": "r²SCAN", "starting_structure": "a guess, made by putting other elements into another crystal's structure, and relaxing or resizing it with learned potentials"}, "values": {"refractive_index_at_long_wavelengths": 2.46, "electronic_permittivity": 6.04, "refractive_index_at_589_nm": 1.26, "refractive_index_at_589_nm_by_polarisation": {"across c": 2.05, "along c": 0.01}, "birefringence_at_long_wavelengths": 1.239, "birefringence_at_589_nm": 2.036, "abbe_number": null, "onset_of_direct_absorption_at_1_per_μm_eV": 1.58, "onset_above_band_gap_eV": 0.0, "onset_of_direct_absorption_at_10_per_μm_eV": 1.59, "direct_absorption_at_589_nm_per_μm": 0.19, "efficiency_of_an_ideal_solar_cell_0.5_μm_thick_by_direct_absorption_percent": 24.4}, "ground_state": {"method": "r²SCAN", "program": "dft", "energy_above_hull_meV_per_atom": 0, "magnetic_order": "antiferromagnetic"}, "notes_on_the_results": {"notes": ["Every transition is moved up by 0.89 eV, which makes the least direct gap 1.58 eV, as in HSE06. That is also its band gap.", "The transition across r²SCAN's least direct gap is forbidden or nearly so: its Kane energy 2|p|²/m is under 0.01 eV. No transition at that point up to 3.0 eV higher has a mean Kane energy of 1 eV. But absorption is strong just above that gap, so the transition across the least direct gap doesn't describe the edge.", "The polarisations' onsets lie close together: their spread, from where one reaches 1 per μm to where all do, is 0.03 eV.", "Up to 9 eV, the mean ε₂, smoothed by 0.1 eV, has peaks of 9.0 at 1.7 eV, 5.2 at 2.9 eV, 3.4 at 3.8 eV and 8.0 at 6.7 eV.", "Light of 589 nm lies above the direct gap, so the index there is the real part of a complex one, which we haven't tested and which can change fast with the wavelength. The mean index doesn't rise from 656 nm to 486, where it is 3.29 and 2.43, so it has no Abbe number.", "Sunlight (AM1.5G) offers 26.2 mA/cm² above the band gap of 1.58 eV, of which a film 500 nm thick on a mirror, with no reflection at its front, absorbs 20.8. With only the radiative loss of a perfect absorber with that gap, a film's efficiency would be 24.4%. That is as uncertain as the absorption near the edge.", "The shift exceeds the gap that it corrects, so the strength of the absorption near the edge is uncertain. Where that absorption is strong, the index is uncertain too, even at long wavelengths. In a magnet one shift for all transitions is crude, and those within an ion's own shell, which colour many such crystals, are missing.", "The remaining notes are on the crystal's structure and ground state.", "Without a U, the gap in r²SCAN of a compound with moments on an open d shell can be several times too narrow.", "The ground state leaves out spin–orbit coupling, which is strong on Ru, and can change or remove the moments, and with them the order and any gap."]}, "run_times": {"this_property": ["HSE06 single point with band energies (44 atoms, 16 k-points, bands at 4 k-points, spin-polarised): 4.5 min on 32 vCPUs (Intel Xeon).", "r²SCAN single point with independent-particle optics (44 atoms, 4×4×4 k-mesh, 382 bands, k·p interpolation between the k-points, spin-polarised): 5.7 min on 16 vCPUs (Intel Xeon).", "r²SCAN single point with independent-particle optics (44 atoms, 4×4×4 k-mesh, 1 k-point for the optics, 99 empty bands, spin-polarised): 3.0 min on 16 vCPUs (Intel Xeon).", "Together these used 4.7 vCPU-hours."]}}